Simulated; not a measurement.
{"formula": "K7O2I2Cl", "space_group": "I4/mmm", "property": "band gap", "method": {"name": "HSE06, without phonons or spin–orbit coupling, but for the values that name the coupling", "program": "dft", "known_error": "In our tests on 150 semiconductors to which it gave 1 to 4 eV, HSE06 missed the measured gap by 0.3 eV on average, and was up to about 1 eV too narrow in ionic ones."}, "notes": ["The change that spin–orbit coupling makes to the gap is from HSE06 made self-consistent with it."], "values": {"band_gap_eV": 2.45, "gap_type": "direct", "valence_top_at": "Γ", "conduction_bottom_at": "Γ", "least_direct_gap_eV": 2.45, "band_gap_with_spin_orbit_eV": 2.44, "least_direct_gap_with_spin_orbit_eV": 2.44}, "structure": {"cell": {"a": 5.165, "c": 27.391}, "sites": [["K", "2a", 0, 0, 0], ["K", "4e", 0, 0, 0.1865], ["K", "8g", 0, 0.5, 0.0897], ["O", "4e", 0, 0, 0.0936], ["I", "4e", 0, 0, 0.3163], ["Cl", "2b", 0, 0, 0.5]], "relaxed_in": "r²SCAN+rVV10", "starting_structure": "a calculated one from the Alexandria database"}, "ground_state": {"method": "r²SCAN+rVV10", "program": "dft", "energy_above_hull_meV_per_atom": 22, "band_gap_eV": 1.59, "band_gap_with_spin_orbit_eV": 1.58, "magnetic_order": "none"}, "run_times": {"this_property": ["HSE06 single point with band energies (12 atoms, 25 k-points, bands at 4 k-points): 25 s on 16 vCPUs (Intel Xeon).", "HSE06 single point (12 atoms, 25 k-points): 9 s on 16 vCPUs (AMD EPYC).", "HSE06+SOC single point (12 atoms, 25 k-points): 1.8 min on 16 vCPUs (Intel Xeon).", "Together these used 38 vCPU-minutes."]}}